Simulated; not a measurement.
{"property": "how strain changes a hop's barrier", "host": "wurtzite ZnO", "formula": "ZnO", "defect": "an interstitial Be", "symbol": "Be_i", "method": "Plane-wave PAW DFT, in a supercell of 140 sites with one k-point away from Γ, Gaussian smearing of 0.01 eV and no symmetry, at 0 K and without vibrations, dispersion or spin–orbit coupling. The starts are the lowest form and the highest saddle of the lowest path for long-range travel that a search with elastic bands had found in r²SCAN, without strain and with an older build. r²SCAN relaxed the atoms to 0.005 eV/Å without strain, and to 0.01 at each strain of the series. The saddle, to twice those forces, came from a minimum-mode search that tested its curvature and order once but not its ends, and was mostly followed by relaxations across that mode and our own Newton steps along it. HSE06 and PBEsol each moved the atoms again, without strain. Each method has its own lattice and elastic constants, and its cutoff's middle is 570 eV in r²SCAN, 510 eV in HSE06 and 510 eV in PBEsol. Each relaxed cell was searched for lower electronic states. A strained one starts from the unstrained structure and magnetic order, so another form may come lower under strain. Dipoles come from the stress less the perfect supercell's, averaged over the defect's own symmetry. Charged formation energies have Kumagai and Oba's correction, with r²SCAN's static permittivity and its slope in the strain. Their dipoles take the band edge's own slope, in place of the program's estimated offset. A barrier is a plain difference of energies.", "known_error": "This kind missed its check against measurements. The main methods missed five measured migration volumes, all small, by 93% of their mean size on average. Only one was in a host with a gap, germanium, where r²SCAN has the right sign but over twice the size. No saddle's anisotropy was checked. A migration volume can depend on the supercell's size, mostly in oxides and Ge. In r²SCAN a larger supercell changed 13 of 77 migration volumes by over 10% and 0.5 Å³, with a median of 19% among those. Ten of them were among the 32 in oxides, and two among the five in Ge.", "definitions": "Strain and stress are positive in tension. The conventional cell's a lies along x and its b in the plane of x and y, and tensors are listed as xx, yy, zz, yz, xz and xy. The elastic dipole is minus the formation energy's slope in the strain, with the atoms' chemical potentials fixed. The relaxation volume is that energy's slope in the pressure, where 1 Å³ is 6.24 meV/GPa. It's the crystal's change of volume at a fixed number of sites. An atom's listed neighbours are only its nearest, and may leave out bonds that are over about a tenth longer. A charged defect's values depend on where its electrons go, and have the Fermi level tied to the valence band's top unless they name the conduction band. Where a strain splits either edge, dipoles and slopes take its mean. The barrier is the saddle's energy over the lowest form's, which needn't lie beside it, and leaves out the defect's formation. The migration dipole is the saddle's less the mean over the lowest form's orientations, and a positive migration volume means that pressure raises the barrier. Under biaxial strain the crystal is a film on the named plane with a free face, and under uniaxial stress a bar along the named direction with free sides, both by linear elasticity. Slopes are for the printed orientation under each equivalent plane or direction. The series takes at each sign the one that lowers the energy most, as if the defect could turn, and does so for the form and the saddle separately, so it gives the easiest copy of this hop, which needn't be enough for long-range travel. The barrier's slopes hold only while a strain splits the lowest form's orientations by less than kT.", "notes": ["This charge needn't be the stable one at a given Fermi level.", "Without strain, one such path runs only within one plane, or any equivalent one, and the search found none as low that spreads further."], "host_crystal": {"space_group": "P6_3mc", "a_b_c_Å": {"r²SCAN": [3.236, 3.236, 5.211], "HSE06": [3.249, 3.249, 5.221], "PBEsol": [3.23, 3.23, 5.213]}, "volume_per_atom_Å3": {"r²SCAN": 11.81, "HSE06": 11.94, "PBEsol": 11.77}, "bulk_modulus_GPa": {"r²SCAN": 150, "HSE06": 145, "PBEsol": 145}, "elastic_constants_in_r²SCAN_GPa": {"C11": 210, "C12": 130, "C13": 113, "C33": 222, "C44": 38, "C66": 40}, "band_gap_eV": {"r²SCAN": 1.26, "HSE06": 2.52, "PBEsol": 0.72}, "gap_under_pressure_meV_per_GPa": {"r²SCAN": 10.3, "HSE06": 16.1, "PBEsol": 9.9}}, "lowest_form": {"charge": 2, "net_spin_μB": 0, "structure_in_r²SCAN": {"point_group_within_0.1_Å": "3m", "in_words": "One Be lies between the sites, with 3 O at 1.57 Å. The host's other largest moves are Zn by 0.34 Å, Zn by 0.34 Å, Zn by 0.34 Å and O by 0.31 Å.", "nearest_atoms_Å": ["Be 0.00 0.00 0.00", "O 0.00 1.57 0.14", "O 1.36 -0.78 0.14", "O -1.36 -0.78 0.14", "Zn 1.86 1.08 0.97", "Zn -1.86 1.08 0.97", "Zn 0.00 -2.16 0.96"]}, "Bader_charges_and_volumes_in_r²SCAN": "Be +1.74 e and 1.5 Å³; the perfect host's O -1.29 e and 13.1 Å³; the perfect host's Zn +1.29 e and 10.5 Å³", "elastic_dipole_eV": {"r²SCAN": [11.6, 11.6, 14.0, 0.0, 0.0, 0.0], "HSE06": [11.8, 11.8, 13.6, 0.0, 0.0, 0.0], "PBEsol": [11.1, 11.1, 13.4, 0.0, 0.0, 0.0]}, "relaxation_volume_Å3": {"r²SCAN": 13.3, "HSE06": 13.7, "PBEsol": 13.0}, "relaxation_volume_with_the_Fermi_level_at_the_conduction_band_Å3": {"r²SCAN": 16.6, "HSE06": 18.9, "PBEsol": 16.2}}, "saddle": {"charge": 2, "net_spin_μB": 0, "structure_in_r²SCAN": {"point_group_within_0.1_Å": "m", "in_words": "One Be lies between the sites, with 2 O at 1.55 Å. The host's other largest moves are Zn by 0.43 Å, Zn by 0.33 Å, Zn by 0.33 Å and O by 0.30 Å.", "nearest_atoms_Å": ["Be 0.00 0.00 0.00", "O 1.39 0.39 0.57", "O -1.39 0.39 0.58", "O 0.00 -2.11 0.53", "Zn 0.00 1.69 1.58", "Zn 1.83 0.38 -1.56", "Zn -1.83 0.38 -1.56"]}, "Bader_charges_and_volumes_in_r²SCAN": "Be +1.75 e and 1.7 Å³", "elastic_dipole_eV": {"r²SCAN": [11.5, 8.4, 9.6, 2.3, 0.0, 0.0], "HSE06": [11.2, 8.6, 9.3, 2.3, 0.0, 0.0], "PBEsol": [11.1, 7.9, 9.0, 2.1, 0.0, 0.0]}, "relaxation_volume_Å3": {"r²SCAN": 10.5, "HSE06": 10.7, "PBEsol": 10.3}, "relaxation_volume_with_the_Fermi_level_at_the_conduction_band_Å3": {"r²SCAN": 13.8, "HSE06": 15.9, "PBEsol": 13.4}}, "hop": {"largest_moves_between_its_ends": "Be by (0.0, 1.2, -0.7) Å", "barrier_eV": {"r²SCAN": 0.73, "HSE06": 0.8, "PBEsol": 0.65}, "migration_dipole_eV": {"r²SCAN": [-0.1, -3.2, -4.4, 2.3, 0.0, 0.0], "HSE06": [-0.5, -3.1, -4.3, 2.3, 0.0, 0.0], "PBEsol": [0.0, -3.1, -4.4, 2.1, 0.0, 0.0]}, "migration_volume_Å3": {"r²SCAN": -2.7, "HSE06": -3.0, "PBEsol": -2.8}, "slopes_of_the_barrier": {"meV_per_%_of_biaxial_strain": {"(0 0 1)": {"r²SCAN": -12, "HSE06": -4, "PBEsol": -13}}, "meV_per_%_of_strain_under_uniaxial_stress": {"[1 0 0]": {"r²SCAN": -26, "HSE06": -20, "PBEsol": -27}, "[1 1 0], [0 1 0]": {"r²SCAN": 8, "HSE06": 8, "PBEsol": 8}}}, "classical_rates_with_an_assumed_prefactor_of_1e13_per_s": {"at_400_°C": {"log10_of_hops_per_s": {"r²SCAN": 7.5, "HSE06": 7.0, "PBEsol": 8.1}, "factor_at_1_GPa_of_pressure": {"r²SCAN": 1.3, "HSE06": 1.4, "PBEsol": 1.3}, "range_of_the_methods_in_decades": 1.1}}}, "agreement_of_the_methods": "Each of the defect's volumes and slopes has 3 methods. Of the 8 that aren't close to zero, they agree on every sign, and their range is a median 11% of the largest size.", "series_in_r²SCAN": {"hydrostatic_pressure": {"volume_change_%": [-1.5, 0.0, 1.5], "pressure_GPa": [2.33, 0.0, -2.17], "lowest_form": {"mean_distance_from_Be_to_its_3_nearest_O_Å": [1.57, 1.572, 1.574]}, "saddle": {"mean_distance_from_Be_to_its_2_nearest_O_Å": [1.561, 1.553, 1.542]}, "barrier_eV": [0.693, 0.734, 0.771]}, "biaxial_strain_on_(0 0 1)": {"strain_%": [-2.0, -1.0, 0.0, 1.0, 2.0], "stress_GPa": [-4.6, -2.27, 0.0, 2.19, 4.27], "volume_change_per_unit_strain": 0.98, "lowest_form": {"mean_distance_from_Be_to_its_3_nearest_O_Å": [1.563, 1.568, 1.572, 1.575, 1.576]}, "saddle": {"mean_distance_from_Be_to_its_2_nearest_O_Å": [1.555, 1.554, 1.553, 1.55, 1.545]}, "barrier_eV": [0.768, 0.749, 0.734, 0.726, 0.725]}, "uniaxial_stress_along_[1 0 0]_unless_another_is_named": {"strain_%": [-1.0, 0.0, 1.0], "stress_GPa": [-1.21, 0.0, 1.18], "volume_change_per_unit_strain": 0.26, "lowest_form": {"mean_distance_from_Be_to_its_3_nearest_O_Å": [1.571, 1.572, 1.573]}, "saddle": {"direction": ["[1 1 0]", null, "[1 0 0]"], "mean_distance_from_Be_to_its_2_nearest_O_Å": [1.56, 1.553, 1.566]}, "barrier_eV": [0.725, 0.734, 0.708]}}, "run_times": ["r²SCAN relaxation and search for lower states of the perfect supercell, in the DFT code (140 atoms): 112 s on 8 vCPUs (AMD EPYC).", "r²SCAN relaxation and search for lower states, in the DFT code (141 atoms): 195 s on 8 vCPUs (Intel Xeon).", "r²SCAN relaxations and searches for lower states under strain of the perfect supercell, in the DFT code, 4 runs (140 atoms): 156 to 310 s each on 8 vCPUs (AMD EPYC).", "r²SCAN relaxations and searches for lower states under strain, in the DFT code (141 atoms): 2,374 s on 8 vCPUs (Intel Xeon).", "r²SCAN saddle search and search for lower states, in the DFT code (141 atoms): 536 s on 8 vCPUs (AMD EPYC).", "r²SCAN saddle searches and searches for lower states under strain, in the DFT code (141 atoms): 1,404 s on 8 vCPUs (AMD EPYC).", "HSE06 relaxation and search for lower states of the perfect supercell, in the DFT code (140 atoms): 24 s on one H200.", "HSE06 relaxation and search for lower states, in the DFT code (141 atoms): 44 s on one H100.", "HSE06 saddle search and search for lower states, in the DFT code (141 atoms): 26 s on one H100.", "PBEsol relaxation and search for lower states of the perfect supercell, in the DFT code (140 atoms): 54 s on 8 vCPUs (AMD EPYC).", "PBEsol relaxation and search for lower states, in the DFT code (141 atoms): 114 s on 8 vCPUs (AMD EPYC).", "PBEsol saddle search and search for lower states, in the DFT code (141 atoms): 133 s on 8 vCPUs (AMD EPYC)."]}